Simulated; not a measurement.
{"formula": "TmNi4B", "space_group": "P6/mmm", "property": "relaxed structure and formation energy", "method": {"name": "r²SCAN", "program": "our DFT code", "known_error": "On compounds of trivalent lanthanides with 4f in the core in our tests, it missed measured volumes by 1.5% and five formation enthalpies by 0.1 eV per atom on average. Its competing phases and elements may have used one too. Put on one zero, their energies agreed within 0.13 meV per atom in nine of ten, but about one magnetic run in fifty ended in another state."}, "notes": ["A learned potential took the relaxation's first steps, and DFT finished it. No distortion of lower symmetry was looked for, except any that an order of spins or orbitals brings, so the crystal may be unstable against one.", "The hull is built from a list of measured and predicted phases of these elements, in the same method. Most of those were relaxed by a learned potential and then loosely by DFT, which in a few left the potential's cell as it was.", "The states at the Fermi level are averaged over about 0.1 eV.", "A label such as Tm1 counts that element's sites, in the structure's order.", "Tm is calculated as trivalent, with its 4f electrons held in the core, so their moment and levels are left out. Its PAW file is pslibrary's, regenerated with an added f projector that was set by agreement with VASP.", "Holding 4f in the core leaves false steps in formation energy from one lanthanide to the next. The energy above the hull mostly cancels these steps. A frozen 4f shell overstates the lanthanides' contraction. In our r²SCAN tests against measured cells, insulators' volumes were typically 2% too large with Pr or Nd and 1 to 2% too small with Dy to Tm, against 0.5% too large with Y, La or Lu."], "caution": "Some of these results are doubtful; see the notes after them.", "structure": {"cell": {"a": 4.892, "c": 6.875}, "sites": [["Tm", "1a", 0, 0, 0], ["Tm", "1b", 0, 0, 0.5], ["Ni", "2c", "1/3", "2/3", 0], ["Ni", "6i", 0.5, 0, 0.2909], ["B", "2d", "1/3", "2/3", 0.5]], "relaxed_in": "r²SCAN", "before_relaxation": {"source": "a measured one from the Crystallography Open Database", "space_group": "P6/mmm", "cell": {"a": 4.96, "c": 6.917}, "sites": [["Tm", "1a", 0, 0, 0], ["Tm", "1b", 0, 0, 0.5], ["Ni", "2c", "1/3", "2/3", 0], ["Ni", "6i", 0.5, 0, 0.287], ["B", "2d", "1/3", "2/3", 0.5]]}}, "values": {"formation_energy_eV_per_atom": -0.509, "energy_above_hull_meV_per_atom": 0, "band_gap_eV": 0.0, "states_at_fermi_level_per_eV_per_atom": 0.38, "unenhanced_sommerfeld_coefficient_mJ_per_K2_per_mol_of_atoms": 0.89, "density_g_per_cm3": 9.66, "volume_Å3_per_atom": 11.87, "magnetic_order_without_4f_moments": "none", "dimensions_of_bonding": 3, "is_polar": false, "nearest_neighbours_Å": {"Ni–B": 2.02, "Ni–Ni": 2.45, "Tm–B": 2.82, "Tm–Ni": 2.82}, "neighbours": {"Tm1": "18 Ni (6 at 2.82 and 12 at 3.16 Å) and 2 Tm at 3.44 Å", "Tm2": "6 B at 2.82 Å, 12 Ni at 2.84 Å and 2 Tm at 3.44 Å", "Ni1": "9 Ni (6 at 2.45 and 3 at 2.82 Å) and 3 Tm at 2.82 Å", "Ni2": "2 B at 2.02 Å (89° apart), 6 Ni at 2.45 Å and 4 Tm (2 at 2.84 and 2 at 3.16 Å) [1 more Ni at 2.88 Å]", "B": "6 Ni at 2.02 Å and 3 Tm at 2.82 Å [BNi₆Tm₃ tricapped trigonal prism]"}, "lowest_mixture_of_other_formulas": [{"formula": "Tm5Ni19B6", "space_group": "P6/mmm", "share_of_atoms": 0.625, "formation_energy_eV_per_atom": -0.513, "structure_is_by_analogy": true}, {"formula": "Tm3Ni13B2", "space_group": "P6/mmm", "share_of_atoms": 0.375, "formation_energy_eV_per_atom": -0.445, "structure_is_from": "the Materials Project"}], "energy_above_that_mixture_meV_per_atom": -21}, "measured": ["Measured at an unlisted temperature: a = 4.960 Å and c = 6.917 Å (Izvestiya Akademii Nauk SSSR, Neorganicheskie Materialy 18, 590, 1982; COD 1511266). The relaxed volume is 3.3% smaller. In the measured cell, the relaxed fractional coordinates put every atom within 0.03 Å of its measured place.", "Measured: volume 12.28 Å³/atom (diffraction)."], "notes_on_the_results": {"notes": ["The formation energy is relative to hcp Tm (taken without spin, though weak 5d moments would lower it by about 25 meV per atom), ferromagnetic fcc Ni and α-rhombohedral B.", "Another structure of this formula, one built by analogy with a form of NdNi₄B, in space group Imma, lies 1 meV per atom above the crystal, which counts as a tie, and has nearly the same volume.", "The relaxed crystal is itself among the listed phases, one from the Materials Project, and the Materials Project or the COD lists a sample in its space group.", "No lower state came from starting with parallel or opposed spins."]}, "run_times": {"relaxation_and_ground_state": ["Our DFT code, r²SCAN single point, 10 runs (12 atoms): from 8 s (320 k-points, light settings) to 17 s (245 k-points, spin-polarised, light settings) on 4 vCPUs (AMD EPYC), summing to 2.2 min.", "Our DFT code, r²SCAN single point, 4 runs (24 atoms, spin-polarised, light settings): from 9 s (147 k-points) to 24 s (160 k-points) on 16 vCPUs (AMD EPYC), summing to 66 s.", "Our DFT code, r²SCAN relaxation, 2 runs (12 atoms): 10 s (700 k-points, 4 steps) and 15 s (384 k-points, 6 steps) on 16 vCPUs (AMD EPYC).", "Our DFT code, r²SCAN single point with band energies (12 atoms, 384 k-points, bands at 152 k-points): 15 s on 16 vCPUs (AMD EPYC).", "Together these used 37 vCPU-minutes."]}}